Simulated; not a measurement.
{"formula": "Mn2PaNbO8", "space_group": "P1", "property": "band gap", "method": {"name": "HSE06, without phonons or spin–orbit coupling, but for the values that name the coupling", "program": "dft", "known_error": "In our tests on 44 magnetic insulators of 3d metals, HSE06 missed the measured gap, mostly an edge of absorption, by 0.7 eV on average, and was usually too wide."}, "notes": ["Whether the gap is direct is judged in the zone of the magnetic cell, which is twice as large as the crystal's primitive cell and folds its bands.", "Excitations within a partly filled d shell can absorb light far below this gap.", "That is with the moments along c, and is only an estimate, since a magnet's band edges may be other states in the two methods.", "The remaining notes are on the crystal's structure and ground state.", "Few compounds of Pa have been made, so a missing competing phase is likelier than usual.", "r²SCAN+U can choose the wrong magnetic order, or give one to a crystal that really has none.", "With a U, an order of the d orbitals can distort a crystal far more than it really does."], "caution": "The crystal's structure or ground state is in some doubt; see the notes after the results.", "values": {"band_gap_eV": 3.28, "gap_type": "indirect", "least_direct_gap_eV": 3.34, "band_gap_with_spin_orbit_eV": 3.25, "sizes_of_the_largest_moments_within_atomic_spheres_μB": {"Mn": 3.28}}, "structure": {"cell": {"a": 5.001, "b": 5.184, "c": 6.159, "alpha": 110.52, "beta": 111.62, "gamma": 96.22}, "sites": [["Mn", "1a", 0, 0, 0], ["Mn", "1a", 0.2813, 0.8443, 0.5889], ["Pa", "1a", 0.7616, 0.2842, 0.5403], ["Nb", "1a", 0.5731, 0.5795, 0.0835], ["O", "1a", 0.0339, 0.0229, 0.7205], ["O", "1a", 0.1845, 0.5872, 0.8661], ["O", "1a", 0.3885, 0.2852, 0.2073], ["O", "1a", 0.4656, 0.8355, 0.3567], ["O", "1a", 0.5925, 0.2025, 0.829], ["O", "1a", 0.6447, 0.6694, 0.7885], ["O", "1a", 0.8899, 0.9566, 0.2528], ["O", "1a", 0.9407, 0.5205, 0.3534]], "relaxed_in": "r²SCAN+U (U = 1.7 eV on Mn)", "starting_structure": "a calculated one from the Alexandria database"}, "ground_state": {"method": "r²SCAN+U", "program": "dft", "energy_above_hull_meV_per_atom": 68, "band_gap_eV": 1.92, "band_gap_with_spin_orbit_eV": 1.89, "magnetic_order": "antiferromagnetic"}, "notes_on_the_results": {"notes": ["The gap with spin–orbit coupling is HSE06's, less the 0.03 eV that the coupling takes from the gap in r²SCAN+U on this structure.", "The remaining notes are on the crystal's structure and ground state.", "The crystal's relaxation moved far from the starting structure.", "The crystal's relaxation began in space group I-4m2 with 12 atoms in the primitive cell, and didn't keep that symmetry."]}, "run_times": {"this_property": ["HSE06 single point with band energies, 2 runs (24 atoms, 32 k-points, bands at 6 k-points, spin-polarised): 14 to 18 min each on 16 vCPUs (Intel Xeon).", "PBEsol+U single point (24 atoms, 12 k-points, spin-polarised): 45 s on 4 vCPUs (Intel Xeon).", "PBEsol+U single point (24 atoms, 12 k-points, spin-polarised): 8 s on 16 vCPUs (Intel Xeon).", "PBEsol+U search for the lowest filling of the orbitals (24 atoms, 12 k-points, spin-polarised, light settings): 33 s on 4 vCPUs (Intel Xeon).", "Together these used 8.7 vCPU-hours."]}}